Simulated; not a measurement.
{"formula": "MgTi2O4", "space_group": "Imma", "property": "lattice thermal conductivity", "of": {"temperature_K": 600}, "method": {"name": "the phonons' Boltzmann equation by relaxation times, with three-phonon and isotope scattering but none by spins, and wave-like tunnelling between branches, on forces from r²SCAN+U", "program": "The DFT code and phono3py 4.13, with our own scripts for the force constants", "known_error": "In our tests near 300 K, some in PBEsol, crystals that were too anharmonic for this method or had imaginary modes came out at 0.3 to 4 times the measured value."}, "notes": ["The crystal is taken as perfectly ordered, and any mixing of its elements on one kind of site, as in a solid solution, would usually lower the conductivity, and greatly if their masses differ widely.", "An element's sites are numbered in the order in which the structure lists them.", "Wavevectors q are in the reciprocal axes of the conventional cell.", "The remaining notes are on the crystal's structure and ground state.", "r²SCAN+U can choose the wrong magnetic order, or give one to a crystal that really has none.", "A U can give moments to a compound with one d electron that really has none, as it does the metal SrVO₃, and VO₂, whose ions really pair."], "caution": "Some of these results are doubtful; see the notes after them.", "values": {"conductivity_W_per_m_K": null}, "structure": {"cell": {"a": 5.938, "b": 6.004, "c": 8.706}, "sites": [["Mg", "4a", 0, 0, 0], ["Ti", "4c", 0.25, 0.25, 0.25], ["Ti", "4e", 0, 0.25, 0.6215], ["O", "8h", 0, 0.0031, 0.2389], ["O", "8i", 0.2435, 0.25, 0.0207]], "relaxed_in": "r²SCAN+U (U = 1.4 eV on Ti)", "starting_structure": "a calculated one from the Materials Project"}, "ground_state": {"method": "r²SCAN+U", "program": "dft", "energy_above_hull_meV_per_atom": 60, "magnetic_order": "antiferromagnetic"}, "notes_on_the_results": {"notes": ["The conductivity isn't settled, since the fitted force constants give imaginary phonons, among them one of 10i cm⁻¹ at q = (0, 1/5, 0) (in the Brillouin zone of Imma), moving the atoms mostly along a, with 54% of its kinetic energy on Ti (28% on Ti2 and 26% on Ti1), 34% on O (17% on O1 and 17% on O2) and 12% on Mg, so the crystal may be unstable at 0 K in this method, though the error from the fit or the k-points can be as large in a soft mode.", "With the imaginary modes simply left out, phono3py gives 7.1 W/(m K) at 600 K, as a mean over directions, with principal values from 6.7 to 7.7. That is by relaxation times and tunnelling, and without four-phonon scattering. It may be far off, and counts as no value. In our test in DFT, five real crystals with modes of up to 110i cm⁻¹ came out at 0.3 to 1.9 times their measured conductivities.", "The forces are those of the antiferromagnetic state that was calculated, at 0 K. Its spins or orbitals then have less symmetry than the crystal, so the fit averages the force constants over their domains, and misses the harmonic forces by 2.8%. Heat that the spins carry is left out, and so is their scattering of phonons. That scattering would lower the lattice's part, above all where the spins are disordered. In our test at 300 K, MnF₂, MnO and MnTe, and NiO and Fe₂O₃ with a U, came out at 0.7 to 1.4 times their measured conductivities, but Cr₂O₃ at 3.4 times.", "A separate calculation of its harmonic spectrum, by frozen waves, found no imaginary mode at its own wavevectors.", "The remaining notes are on the crystal's structure and ground state.", "The crystal lies 60 meV per atom above another structure of this formula, one from the Materials Project in space group P4_1."]}, "run_times": {"this_property": ["Drawing of randomly displaced supercells: 2 s on 4 vCPUs (Intel Xeon).", "r²SCAN+U single point, 104 runs (spin-polarised): from 17 s (42 atoms, 12 k-points) to 4.5 min (70 atoms, 3×3×3 k-mesh) on 16 vCPUs, summing to 2.3 h.", "PBEsol+U single point, 4 runs (14 atoms, spin-polarised): from 14 s (45 k-points, light settings) to 28 s (72 k-points) on 4 vCPUs (Intel Xeon), summing to 77 s.", "PBEsol+U single point (14 atoms, 245 k-points, spin-polarised): 26 s on 16 vCPUs (Intel Xeon).", "PBEsol+U search for the lowest filling of the orbitals, 2 runs (14 atoms, 16 k-points, spin-polarised, light settings): 9 to 27 s each on 4 vCPUs.", "PBEsol+U relaxation (14 atoms, 72 k-points, spin-polarised, 6 steps): 16 s on 16 vCPUs (Intel Xeon).", "PBEsol+U single point with band energies, 2 runs (14 atoms, 245 k-points, spin-polarised): 25 s (bands at 135 k-points) and 31 s (bands at 80 k-points) on 16 vCPUs (Intel Xeon).", "PBEsol+U DFPT permittivity and Born charges with their ground state (14 atoms, 5×5×5 k-mesh, further k-points of its own for the field's response, spin-polarised): 4.9 min on 16 vCPUs (Intel Xeon).", "phono3py, harmonic phonons, after a fit of force constants to given forces (14 atoms, 630 q-points): 61 s on 16 vCPUs (AMD EPYC).", "phono3py, phonon Boltzmann transport by relaxation times with three-phonon scattering, after a fit of force constants to given forces (14 atoms, 630 q-points): 3.3 min on 16 vCPUs (AMD EPYC).", "Together these used 40 vCPU-hours."]}}